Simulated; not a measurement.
{"formula": "BaIr2GaP", "space_group": "I4mm", "property": "Bader charges", "method": {"name": "r²SCAN, with Bader's analysis of the density", "program": "our DFT code", "known_error": "In our tests on over 100 crystals, our DFT code's and VASP's mean charges of an element differed by 0.01 e in the median, and by about 0.3 e at most, in perchlorates, where our DFT code's match a calculation with all the electrons."}, "notes": ["A Bader charge is not an oxidation state: in a salt it's usually smaller, and in an alloy it also counts how the atoms share the space.", "Our own script averages the atoms' charges, and gives any maximum of the density on a bond between two like atoms of a non-metal or metalloid to those atoms.", "Electrons between the atoms, as in an electride, count as an atom's unless the density has a maximum there.", "The values leave out spin–orbit coupling."], "values": {"mean_charges_e": {"Ba": 1.31, "Ir": -0.62, "Ga": 0.16, "P": -0.24}, "mean_basin_volumes_Å3": {"Ba": 25.9, "Ir": 20.8, "Ga": 18.6, "P": 17.7}}, "structure": {"cell": {"a": 4.1, "c": 12.338}, "sites": [["Ba", "2a", 0, 0, 0], ["Ir", "4b", 0, 0.5, 0.232], ["Ga", "2a", 0, 0, 0.3464], ["P", "2a", 0, 0, 0.6453]], "relaxed_in": "r²SCAN", "starting_structure": "a calculated one from the Open Quantum Materials Database"}, "ground_state": {"method": "r²SCAN", "program": "our DFT code", "energy_above_hull_meV_per_atom": 0, "magnetic_order": "none"}, "run_times": {"this_property": ["Our DFT code, r²SCAN single point with Bader charges (5 atoms, 864 k-points): 27 s on 4 vCPUs (AMD EPYC)."]}}